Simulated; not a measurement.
{"formula": "Ti2CS", "space_group": "P6_3/mmc", "property": "relaxed structure and ground state", "method": {"name": "PBE", "program": "dft", "in_general": "The crystal is relaxed with density functional theory in a plane-wave PAW code, using PBE, a GGA functional, with spin. DFT starts from a learned potential's guess (PET-MAD or PET-OMat) where that lies near the starting structure, and from the starting structure too where the guess goes far. A few collinear magnetic orders are tried wherever a moment survives, and the relaxation keeps the starting symmetry unless such an order lowers it. All this is at 0 K, for perfectly ordered crystals, without zero-point energy, spin–orbit coupling, a Hubbard U or long-range dispersion forces."}, "structure": {"cell": {"a": 3.203, "c": 11.259}, "sites": [["Ti", "4f", "1/3", "2/3", 0.5991], ["C", "2a", 0, 0, 0], ["S", "2c", "1/3", "2/3", 0.25]], "relaxed_in": "PBE", "starting_structure": "a measured one from the Crystallography Open Database", "before_relaxation": {"space_group": "P6_3/mmc", "cell": {"a": 3.21, "c": 11.2}, "sites": [["Ti", "4f", "1/3", "2/3", 0.599], ["C", "2a", 0, 0, 0], ["S", "2c", "1/3", "2/3", 0.25]]}}, "values": {"volume_Å3_per_atom": 12.5, "density_g_per_cm3": 4.64, "formation_energy_eV_per_atom": -1.273, "band_gap_eV": 0.0, "magnetic_order": "none"}, "measured": ["Measured at an unlisted temperature: a = 3.210 Å and c = 11.200 Å (Wyckoff, Crystal Structures, volume 1, 1963; COD 9008971). The relaxed volume is 0.1% larger. In the measured cell, the relaxed fractional coordinates put every atom within 0.01 Å of its measured place."], "notes_on_the_results": {"notes": ["Relaxed Ti₂CS: space group P6_3/mmc, 8 atoms in the primitive cell, 12.50 Å³ per atom, 4.64 g/cm³", "Neighbours: Ti has 3 C at 2.16 Å, 3 S at 2.51 Å and 10 Ti (3 at 2.90, 6 at 3.20 and 1 at 3.40 Å) [TiC₃S₃ octahedron, angles 79 to 96°]. C has 6 Ti at 2.16 Å. S has 6 Ti at 2.51 Å.", "Formation energy: −1.273 eV per atom, from hcp Ti (space group P6_3/mmc), graphite (space group P6_3/mmc) and orthorhombic S₈ (space group Fddd).", "Magnetism: no moments. No lower state came from starting with parallel spins.", "Band gap (PBE): none, so it is a metal. Its electrons could fill whole bands, but these overlap the next by at least 0.84 eV. The density of states at the Fermi level, averaged over about 0.1 eV, is 0.24 per eV per atom."]}, "run_times": {"this_calculation": ["PBE single point, 5 runs (8 atoms): from 3 s (484 k-points, light settings) to 15 s (484 k-points, spin-polarised, light settings) on 4 vCPUs (Intel Xeon), summing to 35 s.", "PBE relaxation (8 atoms, 576 k-points, 4 steps): 19 s on 4 vCPUs (Intel Xeon).", "PBE single point with band energies (8 atoms, 576 k-points, bands at 184 k-points): 10 s on 4 vCPUs (Intel Xeon).", "Together these used 4.3 vCPU-minutes."]}}